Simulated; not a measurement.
{"formula": "Na2TiSe3", "space_group": "P2_1/m", "property": "spin–orbit splittings at the band edges", "method": {"name": "r²SCAN with spin–orbit coupling", "program": "dft", "known_error": "In our tests on 11 semiconductors with no atom heavier than tellurium, r²SCAN's split-off energies were typically 5% under the measured ones (in Carrier and Wei, arXiv:cond-mat/0403409), while its gaps are usually too narrow, and its spin splittings have had only one test against measurement (Sakano et al., arXiv:1205.3005)."}, "notes": ["The bands, and so the gap, were made self-consistent with spin–orbit coupling, with no atom moved.", "The crystal has an inversion, which with time reversal keeps every level twofold, so no band's spins are split.", "Coordinates of k are in the reciprocal axes of the conventional cell."], "values": {"r²SCAN_gap_without_the_coupling_eV": 0.79, "r²SCAN_gap_with_the_coupling_eV": 0.76, "valence_top_at": "near k = (0, 0.12, 0)", "conduction_bottom_at": "near k = (0.21, 0, 0.17)", "valence_spin_splitting_meV": 0, "valence_spin_splitting_coefficient_α_eV_Å": 0, "conduction_spin_splitting_meV": 0, "conduction_spin_splitting_coefficient_α_eV_Å": 0}, "structure": {"cell": {"a": 7.224, "b": 3.772, "c": 9.912, "beta": 93.3}, "sites": [["Na", "2e", 0.0809, 0.25, 0.1517], ["Na", "2e", 0.7478, 0.25, 0.5127], ["Ti", "2e", 0.3919, 0.25, 0.8211], ["Se", "2e", 0.1107, 0.25, 0.6834], ["Se", "2e", 0.4386, 0.25, 0.3008], ["Se", "2e", 0.7027, 0.25, 0.0123]], "relaxed_in": "r²SCAN", "starting_structure": "a calculated one from the Open Quantum Materials Database"}, "ground_state": {"method": "r²SCAN", "program": "dft", "energy_above_hull_meV_per_atom": 0, "magnetic_order": "none"}, "notes_on_the_results": {"notes": ["Without the coupling, neither edge is a threefold level that lies clear of the other bands, so no split-off energy is given.", "The remaining notes are on the crystal's structure and ground state.", "At its size, the gap in r²SCAN is typically 20 to 40% too narrow, by our tests, and can be under half the real one."]}, "run_times": {"this_property": ["r²SCAN+SOC single point with band energies (12 atoms, 60 k-points, with a search for the band edges over many further k-points): 21 s on 16 vCPUs (Intel Xeon)."]}}